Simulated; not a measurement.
{"formula": "Li2ZnSnSe4", "space_group": "Pc", "property": "the band gap in LAK, TASK, mTASK or HLE17, semilocal stand-ins for a hybrid", "method": {"name": "a meta-GGA made for gaps, starting from the crystal as relaxed in r²SCAN", "program": "VASP 6.6.1", "settings": {"functional": "mTASK"}, "run_in": "mTASK", "in_general": "Each meta-GGA is self-consistent on the ground state's structure and magnetic order, without spin–orbit coupling. In our tests against measured gaps, mean errors for s–p semiconductors and wide-gap insulators were: TASK +0.1 and −0.5 eV, mTASK +0.4 and +0.5, LAK −0.2 and −2.4, HLE17 −0.3 and −1.7, and r²SCAN −0.6 and −2.5. All were low for oxides with empty d shells, and TASK averaged −0.7 in oxides and fluorides. VASP gives the levels, and our own scripts find the band edges. Any check in GPAW calls Libxc through a wrapper of our own for LAK and HLE17, and makes some of its PAW files afresh."}, "values": {"band_gap_in_mTASK_in_eV": 2.94, "excess_of_the_least_direct_gap_over_the_band_gap_in_mTASK_in_eV": 0.02}, "structure": {"cell": {"a": 6.732, "b": 7.068, "c": 10.738, "beta": 128.78}, "sites": [["Li", "2a", 0, 0.1598, 0], ["Li", "2a", 0.2534, 0.335, 0.755], ["Zn", "2a", 0.7475, 0.3249, 0.2509], ["Sn", "2a", 0.4995, 0.1729, 0.5028], ["Se", "2a", 0.1166, 0.1822, 0.4982], ["Se", "2a", 0.382, 0.3277, 0.2515], ["Se", "2a", 0.6275, 0.1673, 0.0086], ["Se", "2a", 0.8689, 0.3455, 0.7507]], "relaxed_in": "r²SCAN", "starting_structure": "a measured one from the Crystallography Open Database"}, "notes_on_the_results": {"notes": ["Band gap in mTASK, by VASP, on the structure that r²SCAN gave: 2.94 eV, indirect, from Γ to a point near k = (0.35, 0, −0.35). The least direct gap is 2.96 eV, at Γ. Here k is in the reciprocal axes of the conventional cell.", "Band gap in r²SCAN itself, by our DFT code in the ground state: 2.07 eV, direct, at Γ."]}, "run_times": {"this_calculation": ["VASP, mTASK ground state and band-edge search (16 atoms, 36 k-points): 8.3 min on 16 vCPUs (Intel Xeon)."]}}